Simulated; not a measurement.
{"formula": "PbC2O4·2H2O", "space_group": "Pnma", "property": "refractive index and optical absorption", "method": {"name": "r²SCAN+rVV10 by independent particles, moved to HSE06's gap, without excitons, local fields, phonons or spin–orbit coupling", "program": "dft", "known_error": "In our tests on 54 crystals with direct gaps over 1.2 eV, it missed the refractive index measured below the gap by 3% on average, while Abbe numbers were about a quarter too high, and absorption near the edge was often only half the measured."}, "notes": ["If p, d or f levels of Pb form a band edge, spin–orbit coupling mixes them, which can brighten a weak or forbidden transition, though not one that parity forbids, and can shrink the spread between polarisations.", "The remaining notes are on the crystal's structure and ground state.", "The gap in r²SCAN+rVV10 is typically 20 to 30% too narrow, by our tests."], "caution": "Some of these results are doubtful; see the notes after them.", "structure": {"cell": {"a": 9.454, "b": 7.719, "c": 7.426}, "sites": [["Pb", "4c", 0.099, 0.25, 0.0443], ["H", "8d", 0.1034, 0.6515, 0.672], ["H", "8d", 0.1645, 0.1494, 0.4564], ["C", "8d", 0.1304, 0.6493, 0.2744], ["O", "4c", 0.1154, 0.25, 0.5052], ["O", "4c", 0.3627, 0.25, 0.2405], ["O", "8d", 0.0486, 0.5746, 0.1655], ["O", "8d", 0.2105, 0.5737, 0.3833]], "relaxed_in": "r²SCAN+rVV10", "starting_structure": "a calculated one from the Materials Project"}, "values": {"refractive_index_at_long_wavelengths": 1.75, "electronic_permittivity": 3.05, "refractive_index_at_589_nm": 1.78, "refractive_index_at_589_nm_by_polarisation": {"along a": 1.78, "along b": 1.76, "along c": 1.79}, "birefringence_at_long_wavelengths": 0.024, "birefringence_at_589_nm": 0.029, "abbe_number": 35, "onset_of_direct_absorption_at_1_per_μm_eV": 4.46, "onset_above_band_gap_eV": 0.14, "onset_of_direct_absorption_at_10_per_μm_eV": 5.88, "direct_absorption_at_589_nm_per_μm": 0, "efficiency_of_an_ideal_solar_cell_0.5_μm_thick_by_direct_absorption_percent": 0.0}, "ground_state": {"method": "r²SCAN+rVV10", "program": "dft", "energy_above_hull_meV_per_atom": 55, "magnetic_order": "none"}, "notes_on_the_results": {"notes": ["Every transition is moved up by 1.05 eV, which makes the least direct gap 4.36 eV, as in HSE06. The band gap in HSE06 is 4.32 eV, and without phonons nothing is absorbed between the two.", "The transition across r²SCAN+rVV10's least direct gap, at Γ, is weak: its Kane energy 2|p|²/m is 0.03 eV, as a mean over polarisations (0.09 along a, 0.00 along b and 0.00 along c). That is summed over the 2 transitions within about 0.03 eV of the lowest. The first transition at that point whose mean Kane energy is 1 eV or more lies 2.08 eV higher.", "Some polarisation reaches 1 per μm at 4.44 eV, and at 4.76 eV all of them do, a spread of 0.32 eV. By axis, it is first reached at 4.76 eV along a, 4.44 eV along b and 4.48 eV along c.", "Up to 11 eV, the mean ε₂, smoothed by 0.1 eV, has 6 peaks, of which the lowest in energy and the most prominent are 0.37 at 5.1 eV, 6.7 at 6.8 eV, 4.3 at 9.3 eV and 2.5 at 10.1 eV.", "Spin–orbit coupling, which is left out, narrows the least direct gap by 0.05 eV, and may move the onsets by as much.", "The onsets share the error of HSE06's gap. In our tests on crystals other than halides to which it gave 4 to 6 eV, HSE06 missed 14 measured band gaps by 0.4 eV on average, nearly always too narrow, and 28 edges of absorption by as much, either way."]}, "run_times": {"this_property": ["HSE06 single point with band energies (52 atoms, 12 k-points, bands at 7 k-points): 33 s on 16 vCPUs (AMD EPYC).", "r²SCAN+rVV10 single point with independent-particle optics (52 atoms, 36 k-points, 253 bands, k·p interpolation between the k-points): 50 s on 16 vCPUs (AMD EPYC).", "r²SCAN+rVV10 single point with independent-particle optics (52 atoms, 36 k-points, 1 k-point for the optics, 74 empty bands): 24 s on 16 vCPUs (AMD EPYC).", "Together these used 29 vCPU-minutes."]}}